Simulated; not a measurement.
{"formula": "Rb4CdV5O15Cl", "space_group": "P4", "property": "a calculation that gave no result", "of": {"calculation": "a switching path"}, "method": {"name": "a switching path, for the crystal as relaxed in r²SCAN", "program": "The DFT code for the ground state"}, "notes": ["The remaining notes are on the crystal's structure and ground state.", "In our tests on thirteen oxides of pentavalent V, the gap in r²SCAN was from 13% narrower than the measured one to 30% wider, and more often wider."], "structure": {"cell": {"a": 9.14, "c": 5.579}, "sites": [["Rb", "4d", 0.164, 0.325, 0], ["Cd", "1a", 0, 0, 0.5659], ["V", "1b", 0.5, 0.5, 0.5464], ["V", "4d", 0.1426, 0.6175, 0.5212], ["O", "1b", 0.5, 0.5, 0.2626], ["O", "2c", 0, 0.5, 0.6338], ["O", "4d", 0.1135, 0.7865, 0.624], ["O", "4d", 0.1415, 0.6155, 0.2285], ["O", "4d", 0.3097, 0.5529, 0.6354], ["Cl", "1a", 0, 0, 0.1016]], "relaxed_in": "r²SCAN", "starting_structure": "a measured one from the Crystallography Open Database"}, "ground_state": {"method": "r²SCAN", "program": "dft", "energy_above_hull_meV_per_atom": 0, "magnetic_order": "none"}, "notes_on_the_results": {"notes": ["The polarisation would be the change from a reference, a non-polar structure halfway to the reversed crystal, and each near one that DFT was given couldn't be relaxed, or changed too far as it relaxed. The search went on to far references, which take a large shear, or a shift of over 1.2 Å for some atom or 0.56 Å as a root mean square. Their paths' values are printed only for comparison, since a real crystal may well not switch by so long a route. A far one, in space group P-1, lies 82.0 meV per atom above the crystal. Its unrelaxed path's barrier is 421 meV per atom, and it carries 1.7 μC/cm². Of two far references that were found, DFT was given only the one that a learned potential, PET-OMat, chose after relaxing each itself. No value here is the potential's."]}, "run_times": {"this_calculation": ["r²SCAN relaxation, 4 runs (26 atoms): from 20 s (63 k-points, 3 steps) to 76 s (24 k-points, 16 steps) on 16 vCPUs (Intel Xeon), summing to 2.5 min.", "r²SCAN single point, 2 runs (26 atoms): 18 s (108 k-points) and 31 s (90 k-points) on 16 vCPUs (Intel Xeon).", "The learned potential PET-OMat, screening of polarisation-switching paths (26 atoms, 2 paths): 18 s on 4 vCPUs (Intel Xeon).", "r²SCAN single point with band energies, 2 runs (26 atoms, 24 k-points): 39 s (bands at 114 k-points) and 42 s (bands at 97 k-points) on 16 vCPUs (Intel Xeon).", "r²SCAN single point with Berry-phase polarisation, 11 runs (26 atoms, 80 k-points): 7 to 54 s each on 16 vCPUs, summing to 6.6 min.", "Together these used 3.0 vCPU-hours."]}}